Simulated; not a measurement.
{"material": "amorphous In₆₆Si₂₂Ge₁₂ oxide", "nominal_atomic_percent": {"Ge": 4.49, "In": 24.72, "O": 62.55, "Si": 8.24}, "how_its_cells_were_made": "The learned potential PET-MAD-S 1.6 cooled 6 melts of about 97 atoms (starting temperature 3700 to 4000 K) at 82 to 88 K/ps, with its pressure corrected to DFT's, to 45% of their starting temperature, and then to 300 K in a few ps. VASP, in r²SCAN+rVV10 without spin, then relaxed each glass's atoms and volume at 0 K. Springs kept the hot anions from pairing. So fast a quench leaves more disorder than a real glass has, and the composition may really crystallise or unmix.", "cell": "Number 3 of 6. One cell's values scatter about the glass's.", "atoms_in_the_cell": {"Ge": 4, "In": 24, "O": 60, "Si": 8}, "structure": {"method": "A learned potential's quench, last relaxed in r²SCAN+rVV10 by our DFT code.", "cubic_cell_side_angstrom": 10.711, "positions_angstrom": {"Ge": [[4.7, 2.95, 3.95], [8.39, 8.65, 8.01], [3.6, 7.89, 7.28], [1.64, 4.08, 8.59]], "In": [[7.8, 3.59, 5.37], [1.15, 7.86, 9.07], [3.2, 5.69, 5.36], [7.52, 5.85, 0.62], [8.04, 0.09, 0.03], [2.08, 4.11, 2.6], [1.19, 9.2, 4.96], [7.59, 2.88, 1.98], [4.99, 7.41, 2.97], [4.71, 10.03, 4.97], [0.16, 9.13, 1.67], [9.64, 5.49, 7.97], [8.11, 0.06, 4.63], [0.09, 1.82, 0.34], [4.44, 5.0, 0.13], [6.15, 5.54, 7.7], [5.81, 0.0, 7.83], [7.47, 3.22, 9.43], [9.67, 6.19, 3.35], [0.15, 5.3, 0.24], [5.29, 8.32, 10.15], [2.21, 7.04, 1.77], [10.68, 1.26, 3.45], [2.82, 1.67, 5.98]], "O": [[8.56, 1.81, 6.12], [4.89, 10.39, 9.86], [10.15, 10.28, 4.55], [6.36, 4.06, 0.47], [2.69, 10.34, 5.72], [0.42, 4.16, 7.08], [2.47, 5.14, 0.75], [0.97, 5.77, 8.83], [8.54, 4.8, 2.13], [8.98, 5.22, 9.98], [0.92, 9.52, 7.88], [2.46, 2.66, 7.85], [9.79, 0.15, 1.4], [6.33, 1.24, 0.74], [2.26, 7.56, 6.16], [4.21, 2.2, 10.08], [8.7, 2.25, 0.14], [4.01, 9.3, 3.15], [3.8, 0.61, 1.42], [4.38, 7.11, 0.95], [4.06, 3.56, 2.45], [8.57, 7.21, 4.71], [7.37, 7.37, 7.02], [1.68, 10.68, 3.03], [5.63, 3.6, 8.39], [7.08, 9.03, 0.66], [1.48, 4.76, 4.67], [9.15, 7.89, 1.92], [8.65, 10.04, 6.9], [4.34, 6.29, 6.99], [4.74, 9.12, 6.95], [3.39, 6.21, 3.39], [6.93, 9.17, 8.85], [7.27, 9.57, 3.2], [6.37, 0.18, 5.75], [9.46, 9.79, 9.4], [5.84, 7.8, 4.83], [0.57, 7.44, 0.27], [9.68, 4.39, 4.92], [6.06, 6.34, 9.7], [3.96, 3.7, 5.38], [10.24, 1.15, 8.05], [8.64, 1.81, 3.45], [8.01, 4.28, 7.59], [7.59, 1.18, 8.56], [0.75, 2.62, 2.1], [2.35, 9.09, 1.16], [3.29, 7.91, 9.01], [0.53, 5.52, 2.25], [6.69, 5.41, 5.54], [4.11, 1.34, 4.27], [6.86, 7.04, 2.24], [1.05, 0.33, 10.05], [0.62, 3.49, 9.9], [6.43, 3.14, 3.83], [0.86, 2.3, 5.18], [3.41, 4.38, 9.02], [4.48, 1.55, 7.48], [0.82, 7.92, 3.34], [9.74, 7.52, 8.12]], "Si": [[0.15, 10.55, 8.83], [2.97, 10.18, 2.19], [8.77, 0.91, 7.42], [7.14, 7.0, 5.4], [4.81, 0.93, 0.2], [4.12, 2.81, 8.53], [0.4, 3.84, 5.46], [7.65, 8.49, 2.1]]}}, "density": {"method": "The volume that VASP's r²SCAN+rVV10 gave after the learned potential's quench.", "known_error": "It was 4% from the measured density (root mean square) in 45 oxide glasses and dense films.", "g_per_cm3": 5.72}, "thermal_conductivity": {"method": "Calculated by the harmonic theory of Allen and Feldman, in r²SCAN+rVV10 without spin, by our plane-wave PAW DFT code. That relaxed the cell's atoms again at its volume, to 0.003 eV/Å, and found its force constants by perturbation theory, at 500 eV and Γ. They were interpolated to 4×4×4 wavevectors, with the long-ranged forces of the Born charges. A mode's diffusivity sums its couplings to the others by the heat flux, and we gave that sum's delta function a Gaussian's standard deviation of 1.2 meV, which is four spacings of the lower half of the modes. The modes have Bose–Einstein statistics, and the structure is frozen at every temperature. Anharmonicity, the long free paths of sound waves, any electrons' heat and a film's interfaces are left out.", "known_error": "It usually reads low, and it failed its check on films. For about 55 bulk oxide glasses at room temperature, it gave a median 0.8 of the measured value, and 0.65 to 1.1 for eight in ten. About a quarter of those were measured as diffusivities, which we multiplied by our own heat capacities. For 19 oxide and nitride films the median was 0.8 too, but that range was 0.5 to 1.6, and it predicted the changes between one laboratory's films no better than assuming none. In–Zn and In–Ga–Zn oxides read 0.45 to 0.75, and no oxide of Hf or Zr could be checked. Other temperatures are nearly unchecked, and the cold values can be much lower still, as Si₃N₄'s was at 100 K.", "at_300_k_w_per_m_k": 0.687, "along_x_y_and_z_at_300_k_w_per_m_k": [0.703, 0.686, 0.671], "by_temperature_w_per_m_k": {"100 K": 0.397, "150 K": 0.518, "200 K": 0.597, "250 K": 0.65, "300 K": 0.687, "400 K": 0.732, "500 K": 0.757, "600 K": 0.772}}, "dielectric_response": {"method": "Perturbation theory in r²SCAN+rVV10 by our DFT code, on a shifted 2×2×2 mesh, with the ions' part from the harmonic modes at Γ. One soft mode can dominate that part in a cell.", "known_error": "These weren't themselves checked against measurements. In 356 oxide cells both constants were a median 2% above those of a method in VASP, whose static constant erred by about 25% against measured oxides. That one was 1.6 to 1.8 times too high for five of nine films with much La or Zr, and only 0.4 to 0.6 of the four highest measured constants, those of Nb₂O₅, SrTa₂O₆, LaLuO₃ and a bismuth borate.", "electronic_dielectric_constant": 3.77, "static_dielectric_constant": 16.6, "mean_born_charges_e": {"Ge": 3.48, "In": 3.28, "O": -1.98, "Si": 3.29}}, "run_times": ["r²SCAN+rVV10 relaxation, perturbation theory with a field and Allen–Feldman sums in our DFT code (96 atoms): 588 s on 16 vCPUs (AMD EPYC)."]}